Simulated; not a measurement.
{"formula": "ScZrCu", "space_group": "Fmmm", "property": "Bader charges", "method": {"name": "r²SCAN, with Bader's analysis of the density", "program": "our DFT code", "known_error": "In our tests on over 100 crystals, our DFT code's and VASP's mean charges of an element differed by 0.01 e in the median, and by about 0.3 e at most, in perchlorates, where our DFT code's match a calculation with all the electrons."}, "notes": ["A Bader charge is not an oxidation state: in a salt it's usually smaller, and in an alloy it also counts how the atoms share the space.", "Our own script averages the atoms' charges, and gives any maximum of the density on a bond between two like atoms of a non-metal or metalloid to those atoms.", "Electrons between the atoms, as in an electride, count as an atom's unless the density has a maximum there."], "values": {"mean_charges_e": {"Sc": 1.33, "Zr": -0.02, "Cu": -1.31}, "mean_basin_volumes_Å3": {"Sc": 12.8, "Zr": 23.6, "Cu": 21.0}}, "structure": {"cell": {"a": 5.013, "b": 8.825, "c": 10.371}, "sites": [["Sc", "8i", 0, 0, 0.1437], ["Zr", "8h", 0, 0.3319, 0], ["Cu", "8f", 0.25, 0.25, 0.25]], "relaxed_in": "r²SCAN", "starting_structure": "a calculated one from the Alexandria database"}, "ground_state": {"method": "r²SCAN", "program": "our DFT code", "energy_above_hull_meV_per_atom": 42, "magnetic_order": "none"}, "run_times": {"this_property": ["Our DFT code, r²SCAN single point with Bader charges (6 atoms, 800 k-points): 21 s on 4 vCPUs (AMD EPYC)."]}}